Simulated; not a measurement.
{"film": "amorphous InGaZnO₄ of low density (5.24 g/cm³)", "defect": "an oxygen vacancy", "method": "Plane-wave PAW DFT in VASP 6.6.1, with the potentials In_d, Ga_d_GW, Zn, O and H, at 450 eV, in a periodic amorphous cell of about 72 metal atoms, made self-consistent at the one k-point (¼, ¼, ¼). Each run begins with a rough one in PBEsol, which in a charged cell gives a BRMIX warning, as it starts from neutral atoms. Every run is a single point at a structure that r²SCAN relaxed in our DFT code, in a cell that a learned potential had quenched. A defect's structure is a minimum from a search about one site. It needn't be the lowest there, nor its charge the stable one. The cell has one defect for about 100 O, and a uniform background cancels any charge. Its O are matched to the perfect film's by the least movement, which also names any vacant site, and a distance from the defect is from the nearest of that site and its H. r²SCAN and LAK are meta-GGAs, and HSE06 is a screened hybrid. A quadrupole coupling, as NMR sees it, is C_Q = eQV_zz/h, where V_zz is the largest principal value in size of the electric field gradient at the nucleus, with the atoms at rest and no spin. η is that tensor's asymmetry, from 0 to 1, and near 1 the sign of C_Q means little. Q is 2.85783 for ²H, −25.58 for ¹⁷O, 772 for ¹¹⁵In, 107 for ⁷¹Ga and 122 for ⁶⁷Zn, in mb (Pyykkö, Mol. Phys. 116, 1328, 2018), the last good to 8%. The cores are frozen, so their polarisation is left out. The atoms described are any H, any hydroxyl's O, the nearest metal to any H on metal and, where electrons are trapped, the nearby metal or pair of metals whose spheres gain most s electrons in r²SCAN. Beside an H, those must also match the metals that hold the electrons in our DFT code. If that leaves no O or no metal, the most changed one is added, which is that within 4 Å whose 1s level the defect moves most, up or down. In, Ga and Zn count as bonded to O within 2.65, 2.35 and 2.5 Å, and to H within 2.45, 2.2 and 2.25, and H to O within 1.3.", "film's_making": "The film is modelled by 8 cubic, periodic and stoichiometric cells of 168 atoms, with no surface and no hydrogen of their own. A learned potential cooled each from a melt, at 10 K/ps from 1,900 to 700 K, in a swollen box that it then released, which left it less dense, with wider voids. r²SCAN relaxed the cells to zero pressure, though a cube keeps a shear stress of about 1 GPa, and aged them: it put a vacancy (neutral, and +2) or a proton at each O, or a hydride beside each metal atom, relaxed, undid that and relaxed again, and kept any form that was over 0.04 eV lower with no O–O or metal–metal bond. A wider search can still find lower ones. A sputtered or ALD film isn't made so, and its structure may differ.", "known_errors": "Against PySCF's r²SCAN with all electrons in 11 small molecules, the gradients at In, Ga and Zn were on average 10 to 12% too small with the usual potentials, and 2 to 4% with semicore ones, which free the next s and p shells. With either they were about 4% too small at O, and 3% too large at H. In four cells of amorphous InGaZnO₄, semicore potentials raised In's by 10%, Ga's by 9% and Zn's by 4%. No value here is corrected for that. In five defects' cells with the usual potentials, a cutoff of 600 eV or four k-points moved an element's in r²SCAN by under 1% on average. No larger cell was tried, and no second code has repeated a film.", "lab_check": "Against seven measured couplings of Zn, Ga and O in crystalline oxides and hydroxides, r²SCAN's median miss was 20%, which misses our bar of 15%, LAK's 20% and HSE06's 18%. r²SCAN's were 20 to 26% too small at three Ga, 43% at the one Zn, and up to 17% too large at three O. With semicore potentials, which we tried afterwards, its median miss was 18%. We found none at In or H, or in a film.", "series": "Quadrupole couplings: oxygen vacancies in amorphous InGaZnO₄ of low density (5.24 g/cm³)", "cell": {"name": "cell 8, site 141", "atoms_with_no_defect": "In24 Ga24 Zn24 O96", "side_Å": 13.34, "film's_density_g/cm³": 5.24}, "charge": "+2", "metals_about_the_vacant_site_in_the_perfect_film": "InGa2", "atoms_within_4_Å_of_the_defect_or_described_below,_by_their_numbers_in_this_cell,_xyz_in_Å": "the vacant site: 0.00 0.00 0.00; O 105: -1.01 -1.43 0.57; Ga 38: -1.86 0.28 0.40; Ga 33: 0.71 -1.92 0.90; O 127: 1.55 -0.53 1.69; O 154: -1.63 1.97 -0.31; O 79: 1.19 2.19 -1.00; In 8: 1.97 1.58 0.91; O 94: 1.53 -2.50 -0.61; O 87: -2.23 0.44 2.18; O 119: 0.47 2.32 2.10; Ga 24: -0.45 2.67 -1.64; O 163: 1.96 -0.16 -2.51; O 91: -3.06 -0.61 -0.70; Zn 70: -0.69 1.24 3.15; Ga 46: -2.59 -2.35 -0.01; O 83: 3.57 0.48 -0.11; In 18: 3.15 -1.40 -1.31; Zn 68: 2.59 1.55 -2.16; O 165: -1.31 -0.80 -3.57", "nuclei": [{"nucleus": "¹⁷O of atom 105", "is": "the most changed O within 4 Å", "neighbours_(and_how_many_O_each_metal_has)": "Ga at 1.82 Å (4 O), Ga at 1.91 Å (4 O), Ga at 1.92 Å (4 O)", "from_the_defect_Å": 1.84, "in_the_perfect_film": "Ga at 1.81 Å (4 O), Ga at 1.84 Å (4 O), Zn at 2.01 Å (4 O)", "moved_from_there_Å": 1.22, "in_the_perfect_film_in_r²SCAN": {"C_Q_MHz": 4.89, "η": 0.59}, "C_Q_MHz": {"r²SCAN": 6.3, "LAK": 5.86, "HSE06": 6.49}, "η": {"r²SCAN": 0.13, "LAK": 0.13, "HSE06": 0.15}}, {"nucleus": "⁷¹Ga of atom 38", "is": "the most changed metal within 4 Å", "neighbours": "O at 1.82, 1.85, 1.86 and 1.91 Å; nearest metal Ga at 2.76 Å", "from_the_defect_Å": 1.93, "in_the_perfect_film": "O at 1.81, 1.84, 1.85 and 1.85 Å; nearest metal Ga at 3.02 Å", "moved_from_there_Å": 0.31, "in_the_perfect_film_in_r²SCAN": {"C_Q_MHz": -7.5, "η": 0.8}, "C_Q_MHz": {"r²SCAN": 28.8, "LAK": 28.8, "HSE06": 29.7}, "η": {"r²SCAN": 0.2, "LAK": 0.2, "HSE06": 0.2}}], "other_atoms_within_4_Å": {"columns": "the atom (and its neighbours), its distance from the defect in Å, C_Q in MHz in the perfect film in r²SCAN, the same here in r²SCAN, LAK and HSE06, and η here in r²SCAN", "rows": ["Ga 33 (4 O) 2.24 18.3 16.9 16.9 17.3 0.58", "O 127 (In3Ga) 2.35 -2.22 3.38 3.15 3.55 0.51", "O 154 (Ga3) 2.58 5.75 6.79 6.40 6.97 0.36", "O 79 (InGaZn) 2.68 4.98 5.34 4.96 5.58 0.69", "In 8 (6 O) 2.69 -210 314 312 332 0.53", "O 94 (In2Ga) 3.00 5.74 5.54 5.09 5.79 0.27", "O 87 (Ga2Zn) 3.15 3.97 4.07 3.82 4.17 0.82", "O 119 (In2Zn) 3.16 5.74 5.66 5.13 5.95 0.47", "Ga 24 (4 O) 3.16 11.2 12.4 12.5 13.1 0.87", "O 163 (InGaZn) 3.19 4.42 3.94 3.62 4.08 0.64", "O 91 (In2Ga2) 3.19 3.68 2.83 2.63 2.98 0.45", "Zn 70 (4 O) 3.46 22.4 22.7 23.1 22.9 0.39", "Ga 46 (4 O) 3.50 -18.6 -26.2 -26.3 -27.6 0.94", "O 83 (In4) 3.60 1.68 0.92 0.90 0.91 0.75", "In 18 (5 O) 3.69 141 172 169 184 0.72", "Zn 68 (3 O) 3.71 54.2 52.8 53.3 53.3 0.30", "O 165 (InGaZn) 3.88 4.69 4.89 4.55 5.05 0.48"]}, "run_times": ["r²SCAN ground state, with core levels and field gradients, in VASP, 2 runs (167 to 168 atoms): 573 to 765 s each on 16 vCPUs (AMD EPYC).", "LAK ground state, with core levels and field gradients, in VASP (167 atoms): 967 s on 16 vCPUs (AMD EPYC).", "HSE06 ground state, with core levels and field gradients, in VASP (167 atoms): 4,120 s on 16 vCPUs (AMD EPYC)."]}